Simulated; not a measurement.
{"material": "Ba(110) on Ta-ended Ta₂N(0001) (ε-Fe₂N structure)", "family": "metal films on conducting carbides and nitrides", "design": {"metal": "Ba(110)", "substrate": "Ta2N(0001):Ta"}, "interface": "Ba(110) on Ta-ended Ta₂N(0001) (ε-Fe₂N structure)", "metal_structure": "bcc", "model": "A clean film on a clean face, at 0 K. It is strained to a common cell with at least six of its atoms to a layer, and never to a smaller one or a multiple of that, even where the two lattices match, so it usually meets the face at many different sites. The work of adhesion is the work to part them, or twice the metal's surface energy if that is less. The contact angle follows from it by the Young–Dupré equation.", "method": "r²SCAN+rVV10 with PAW at 450 eV, in the DFT code. The learned potential PET-MAD searched for the face's reconstruction and the film's placing, and DFT relaxed the lowest that it found, with the ceramic's lower half held and the film's outer layers rigid. There is no dipole correction. Each material's crystal and surface energy, and an insulator's band edges, were calculated once beforehand, and aren't among this design's timed runs.", "check_against_measurements": {"summary": "The work of adhesion was compared with published wetting, mostly read at second hand (Samsonov 1980, Xiao 1996, Nicholas 1998, Frage 2002, and others). Nearly all is of liquid drops, whose works were divided by 0.78, the median ratio of the liquids' measured tensions to the calculated surface energies. Only six pairs on these crystals were scored, too few for a verdict. Changes between Ag, Cu, Co and Ni on TiN were 0.89 J/m² off, against 1.68 for predicting none. The one change of substrate was 2.7 J/m² off, against a single doubtful angle for Co on ZrN, so the least change is supported only for a change of metal. On TiN and TiC, Ag, Cu, Co and Sn came out 0.5 to 1.2 J/m² too high. Pairs that reacted in the laboratory or were disputed were left out, though some are allowed here, such as Co on TiC. The angle was not scored, and the height is unchecked. Those six are all on the rock salt structure. Two that were found later, Cu on Mo₂C and Ag on Ti₂SnC, were missed by 0.1 and 0.2 J/m². The second was calculated to wet fully, so its value is just twice silver's surface energy. The other structures are unchecked, as are films of Sb, Bi and compounds.", "properties": {"work of adhesion": {"bar": "missed, with an error in a change of 1.30 J/m² where at most 0.45 was allowed, on 4 independent changes where 8 were needed", "least_change_taken_as_resolved": "1.5 J/m²"}}}, "warnings": ["This face's ending names its highest atoms, or an ionic crystal's highest cation, which needn't make up its whole outer plane."], "work_of_adhesion_J_per_m2": 0.8, "work_to_part_J_per_m2": 2.08, "work_to_part_before_sides_relax_J_per_m2": 2.13, "work_to_part_by_PET_MAD_J_per_m2": 1.78, "given_back_as_sides_relax_J_per_m2": {"film": 0.02, "ceramic": 0.03}, "contact_angle_degrees": 0, "metal_surface_energy_J_per_m2": 0.4, "ceramic_surface_energy_mean_of_both_faces_J_per_m2": 3.24, "first_layer_above_highest_ceramic_atom_angstrom": 2.89, "first_layer_to_nearest_ceramic_atom": {"Ba–Ta": {"least_angstrom": 3.08, "mean_angstrom": 3.17, "film_atoms": 8, "film_atoms_near_the_least": 8, "near_means_within_angstrom": 0.35}, "Ba–N": {"least_angstrom": 4.22, "mean_angstrom": 4.5, "film_atoms": 8, "film_atoms_near_the_least": 6, "near_means_within_angstrom": 0.35}}, "in_the_top_angstrom_of_a_cell_of_the_bare_face": "3 Ta", "area_angstrom2": 144.8, "film_principal_strains": [0.0539, -0.0319], "angle_as_laid_between_film_shortest_in_plane_bond_and_face_shortest_repeat_degrees": 7.6, "k_mesh": [5, 1, 1], "crystals": ["Ta₂N is indexed in P-31m, with a = 5.279 Å, c = 4.921 Å, as DFT relaxed it. It started from the Materials Project's entry mp-1079438, which PET-MAD relaxed first."], "structure_relaxed_by_PET_MAD": {"cell_angstrom": [[5.279, 0.0, 0.0], [0.0, 27.43, 0.0], [0.0, 0.0, 32.89]], "elements": ["Ta", "Ta", "Ta", "Ta", "Ta", "Ta", "Ta", "Ta", "Ta", "Ta", "Ta", "Ta", "Ta", "Ta", "Ta", "Ta", "Ta", "Ta", "N", "N", "N", "N", "N", "N", "Ta", "Ta", "Ta", "Ta", "Ta", "Ta", "Ta", "Ta", "Ta", "Ta", "Ta", "Ta", "Ta", "Ta", "Ta", "Ta", "Ta", "Ta", "N", "N", "N", "N", "N", "N", "N", "N", "N", "N", "N", "N", "Ta", "Ta", "Ta", "Ta", "Ta", "Ta", "Ta", "Ta", "Ta", "Ta", "Ta", "Ta", "Ta", "Ta", "Ta", "Ta", "Ta", "Ta", "N", "N", "N", "N", "N", "N", "Ta", "Ta", "Ta", "Ta", "Ta", "Ta", "Ta", "Ta", "Ta", "Ta", "Ta", "Ta", "Ta", "Ta", "Ta", "Ta", "Ta", "Ta", "N", "N", "N", "N", "N", "N", "N", "N", "N", "N", "N", "N", "Ba", "Ba", "Ba", "Ba", "Ba", "Ba", "Ba", "Ba", "Ba", "Ba", "Ba", "Ba", "Ba", "Ba", "Ba", "Ba", "Ba", "Ba", "Ba", "Ba", "Ba", "Ba", "Ba", "Ba", "Ba", "Ba", "Ba", "Ba", "Ba", "Ba", "Ba", "Ba"], "positions_angstrom": [[1.694, 15.334, 13.678], [4.311, 19.883, 13.746], [1.846, 6.164, 13.785], [4.454, 10.753, 13.74], [1.665, 24.371, 13.805], [4.395, 1.527, 13.874], [4.301, 16.782, 13.805], [1.666, 21.269, 13.737], [4.483, 7.558, 13.787], [1.755, 12.195, 13.876], [4.33, 25.818, 13.675], [1.808, 2.968, 13.745], [1.736, 18.312, 13.842], [4.374, 22.84, 13.841], [1.92, 9.192, 13.657], [4.442, 13.764, 13.795], [1.803, -0.045, 13.795], [4.556, 4.52, 13.657], [-0.026, 18.29, 12.581], [2.614, 22.862, 12.579], [0.035, 9.138, 12.586], [2.635, 13.708, 12.598], [-0.003, 0.012, 12.597], [2.674, 4.58, 12.586], [0.86, 16.773, 11.378], [3.509, 21.361, 11.368], [0.884, 7.625, 11.342], [3.497, 12.185, 11.392], [0.876, 25.945, 11.35], [3.514, 3.081, 11.318], [3.512, 15.207, 11.35], [0.867, 19.791, 11.364], [3.522, 6.097, 11.342], [0.873, 10.641, 11.318], [3.5, 24.38, 11.375], [0.856, 1.538, 11.391], [3.517, 18.278, 11.351], [0.878, 22.875, 11.35], [3.562, 9.139, 11.355], [0.884, 13.69, 11.368], [3.525, 0.033, 11.366], [0.922, 4.582, 11.356], [2.629, 16.757, 10.114], [5.275, 21.335, 10.115], [2.645, 7.625, 10.102], [5.262, 12.193, 10.113], [2.645, 25.917, 10.114], [5.29, 3.056, 10.104], [0.006, 15.234, 10.116], [2.637, 19.818, 10.116], [0.006, 6.097, 10.102], [2.651, 10.666, 10.105], [-0.009, 24.396, 10.114], [2.623, 1.529, 10.113], [1.76, 15.238, 8.859], [4.4, 19.81, 8.859], [1.76, 6.095, 8.859], [4.4, 10.667, 8.859], [1.76, 24.382, 8.859], [4.4, 1.523, 8.859], [4.4, 16.764, 8.859], [1.76, 21.335, 8.859], [4.4, 7.62, 8.859], [1.76, 12.192, 8.859], [4.4, 25.907, 8.859], [1.76, 3.049, 8.859], [1.759, 18.287, 8.859], [4.398, 22.858, 8.859], [1.759, 9.143, 8.859], [4.398, 13.715, 8.859], [1.759, 0.0, 8.859], [4.398, 4.572, 8.859], [0.0, 18.286, 7.675], [2.64, 22.858, 7.675], [0.0, 9.143, 7.675], [2.64, 13.715, 7.675], [0.0, 27.43, 7.675], [2.64, 4.571, 7.675], [0.904, 16.722, 6.427], [3.543, 21.293, 6.427], [0.904, 7.578, 6.427], [3.543, 12.15, 6.427], [0.904, 25.865, 6.427], [3.543, 3.007, 6.427], [3.543, 15.279, 6.427], [0.903, 19.851, 6.427], [3.543, 6.136, 6.427], [0.903, 10.707, 6.427], [3.543, 24.422, 6.427], [0.903, 1.564, 6.427], [3.474, 18.287, 6.427], [0.834, 22.858, 6.427], [3.474, 9.143, 6.427], [0.834, 13.715, 6.427], [3.474, -0.0, 6.427], [0.834, 4.572, 6.427], [2.64, 16.763, 5.5], [0.001, 21.335, 5.5], [2.64, 7.62, 5.5], [0.001, 12.191, 5.5], [2.64, 25.906, 5.5], [0.001, 3.048, 5.5], [0.0, 15.239, 5.5], [2.64, 19.81, 5.5], [0.0, 6.095, 5.5], [2.64, 10.667, 5.5], [0.0, 24.382, 5.5], [2.64, 1.524, 5.5], [1.76, 29.083, 16.8], [4.411, 25.723, 16.692], [1.774, 36.171, 16.65], [4.404, 32.426, 16.646], [1.783, 42.848, 16.691], [4.415, 39.514, 16.8], [1.819, 49.622, 16.718], [4.467, 46.371, 16.728], [4.427, 29.124, 20.362], [1.796, 25.681, 20.371], [4.422, 36.001, 20.34], [1.779, 32.573, 20.337], [4.445, 42.911, 20.374], [1.794, 39.475, 20.381], [4.438, 49.713, 20.354], [1.802, 46.279, 20.36], [1.792, 29.134, 23.848], [4.432, 25.705, 23.848], [1.792, 35.991, 23.848], [4.432, 32.562, 23.848], [1.792, 42.849, 23.848], [4.432, 39.42, 23.848], [1.792, 49.706, 23.848], [4.432, 46.278, 23.848], [4.432, 29.134, 27.39], [1.792, 25.705, 27.39], [4.432, 35.991, 27.39], [1.792, 32.562, 27.39], [4.432, 42.849, 27.39], [1.792, 39.42, 27.39], [4.432, 49.706, 27.39], [1.792, 46.277, 27.39]]}, "structure_relaxed_by_DFT": {"cell_angstrom": [[5.279, 0.0, 0.0], [0.0, 27.43, 0.0], [0.0, 0.0, 32.89]], "elements": ["Ta", "Ta", "Ta", "Ta", "Ta", "Ta", "Ta", "Ta", "Ta", "Ta", "Ta", "Ta", "Ta", "Ta", "Ta", "Ta", "Ta", "Ta", "N", "N", "N", "N", "N", "N", "Ta", "Ta", "Ta", "Ta", "Ta", "Ta", "Ta", "Ta", "Ta", "Ta", "Ta", "Ta", "Ta", "Ta", "Ta", "Ta", "Ta", "Ta", "N", "N", "N", "N", "N", "N", "N", "N", "N", "N", "N", "N", "Ta", "Ta", "Ta", "Ta", "Ta", "Ta", "Ta", "Ta", "Ta", "Ta", "Ta", "Ta", "Ta", "Ta", "Ta", "Ta", "Ta", "Ta", "N", "N", "N", "N", "N", "N", "Ta", "Ta", "Ta", "Ta", "Ta", "Ta", "Ta", "Ta", "Ta", "Ta", "Ta", "Ta", "Ta", "Ta", "Ta", "Ta", "Ta", "Ta", "N", "N", "N", "N", "N", "N", "N", "N", "N", "N", "N", "N", "Ba", "Ba", "Ba", "Ba", "Ba", "Ba", "Ba", "Ba", "Ba", "Ba", "Ba", "Ba", "Ba", "Ba", "Ba", "Ba", "Ba", "Ba", "Ba", "Ba", "Ba", "Ba", "Ba", "Ba", "Ba", "Ba", "Ba", "Ba", "Ba", "Ba", "Ba", "Ba"], "positions_angstrom": [[1.7, 15.356, 13.658], [4.285, 19.9, 13.7], [1.807, 6.166, 13.78], [4.428, 10.783, 13.693], [1.66, 24.412, 13.784], [4.392, 1.549, 13.834], [4.299, 16.735, 13.786], [1.645, 21.249, 13.695], [4.446, 7.55, 13.78], [1.752, 12.166, 13.836], [4.34, 25.79, 13.659], [1.788, 2.933, 13.693], [1.784, 18.304, 13.81], [4.425, 22.844, 13.805], [1.933, 9.163, 13.647], [4.472, 13.748, 13.751], [1.832, -0.031, 13.751], [4.572, 4.553, 13.648], [-0.026, 18.288, 12.592], [2.614, 22.859, 12.589], [0.036, 9.137, 12.59], [2.637, 13.71, 12.6], [-0.003, 0.005, 12.6], [2.675, 4.579, 12.59], [0.861, 16.772, 11.373], [3.508, 21.351, 11.361], [0.886, 7.614, 11.357], [3.505, 12.185, 11.373], [0.88, 25.925, 11.36], [3.526, 3.062, 11.347], [3.52, 15.22, 11.36], [0.868, 19.794, 11.362], [3.525, 6.101, 11.356], [0.887, 10.653, 11.346], [3.501, 24.374, 11.37], [0.866, 1.53, 11.373], [3.505, 18.278, 11.366], [0.866, 22.868, 11.364], [3.553, 9.134, 11.354], [0.88, 13.694, 11.372], [3.519, 0.021, 11.372], [0.914, 4.582, 11.354], [2.63, 16.759, 10.121], [5.274, 21.334, 10.119], [2.647, 7.62, 10.111], [5.275, 12.19, 10.119], [2.643, 25.911, 10.12], [5.289, 3.05, 10.112], [0.004, 15.235, 10.121], [2.634, 19.81, 10.119], [0.008, 6.094, 10.111], [2.65, 10.665, 10.112], [-0.009, 24.387, 10.12], [2.635, 1.525, 10.119], [1.76, 15.238, 8.859], [4.4, 19.81, 8.859], [1.76, 6.095, 8.859], [4.4, 10.667, 8.859], [1.76, 24.382, 8.859], [4.4, 1.523, 8.859], [4.4, 16.764, 8.859], [1.76, 21.335, 8.859], [4.4, 7.62, 8.859], [1.76, 12.192, 8.859], [4.4, 25.907, 8.859], [1.76, 3.049, 8.859], [1.759, 18.287, 8.859], [4.398, 22.858, 8.859], [1.759, 9.143, 8.859], [4.398, 13.715, 8.859], [1.759, 0.0, 8.859], [4.398, 4.572, 8.859], [0.0, 18.286, 7.675], [2.64, 22.858, 7.675], [0.0, 9.143, 7.675], [2.64, 13.715, 7.675], [0.0, 27.43, 7.675], [2.64, 4.571, 7.675], [0.904, 16.722, 6.427], [3.543, 21.293, 6.427], [0.904, 7.578, 6.427], [3.543, 12.15, 6.427], [0.904, 25.865, 6.427], [3.543, 3.007, 6.427], [3.543, 15.279, 6.427], [0.903, 19.851, 6.427], [3.543, 6.136, 6.427], [0.903, 10.707, 6.427], [3.543, 24.422, 6.427], [0.903, 1.564, 6.427], [3.474, 18.287, 6.427], [0.834, 22.858, 6.427], [3.474, 9.143, 6.427], [0.834, 13.715, 6.427], [3.474, -0.0, 6.427], [0.834, 4.572, 6.427], [2.64, 16.763, 5.5], [0.001, 21.335, 5.5], [2.64, 7.62, 5.5], [0.001, 12.191, 5.5], [2.64, 25.906, 5.5], [0.001, 3.048, 5.5], [0.0, 15.239, 5.5], [2.64, 19.81, 5.5], [0.0, 6.095, 5.5], [2.64, 10.667, 5.5], [0.0, 24.382, 5.5], [2.64, 1.524, 5.5], [1.696, 29.117, 16.764], [4.413, 25.777, 16.733], [1.695, 36.118, 16.693], [4.333, 32.471, 16.695], [1.775, 42.798, 16.735], [4.336, 39.466, 16.762], [1.91, 49.71, 16.709], [4.556, 46.275, 16.716], [4.407, 29.136, 20.399], [1.798, 25.702, 20.403], [4.39, 35.99, 20.381], [1.75, 32.58, 20.38], [4.438, 42.865, 20.406], [1.768, 39.433, 20.397], [4.467, 49.708, 20.384], [1.828, 46.285, 20.388], [1.791, 29.139, 23.89], [4.43, 25.71, 23.89], [1.791, 35.997, 23.89], [4.43, 32.568, 23.89], [1.791, 42.854, 23.89], [4.43, 39.426, 23.89], [1.791, 49.712, 23.89], [4.43, 46.283, 23.89], [4.43, 29.139, 27.432], [1.791, 25.71, 27.432], [4.43, 35.997, 27.432], [1.791, 32.568, 27.432], [4.43, 42.854, 27.432], [1.791, 39.426, 27.432], [4.43, 49.712, 27.432], [1.791, 46.283, 27.432]]}, "work_of_adhesion_is_capped": "The calculated work to part is larger than the metal's own work of cohesion, so the work of adhesion is the latter. The work to part is the interface's, and a margin of under about 0.1 J/m² doesn't settle which would break first.", "run_times": ["search of a film's placings with PET-MAD (140 atoms): 87 s on 16 vCPUs (AMD EPYC).", "r²SCAN+rVV10 relaxation of a slab, 5 runs (32 to 140 atoms): 33 to 361 s each on 16 vCPUs (AMD EPYC)."]}